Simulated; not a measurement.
{"formula": "RbK3(SeO4)2", "space_group": "P-3m1", "property": "orbital make-up of the electronic states", "method": {"name": "r²SCAN, with Löwdin's projections of the states", "program": "our DFT code", "known_error": "In our tests on 61 crystals, our DFT code and VASP agreed within 0.05 eV on a centre and 1 point on a share nine times in ten, but another choice of orbitals often changes a share by 10 to 60% of itself, and typically moves a centre by 0.1 eV, or by 0.3 for an early metal's d and 0.7 for a metal's p."}, "notes": ["Our DFT code projects the states on free atoms' orbitals, made orthogonal by Löwdin's method, and our own script averages over energy, so counts and shares are approximate.", "A shell's centre is the mean energy of the middle 80% of its filled states, over all its element's atoms, and its marks are the means around their 10% and 90% points. Its count includes its share of the bonds, so a formally empty shell has one too.", "What a shell has below the lowest energy that is counted, as in the 2s bands of N, O and F, is left out, so its count can be short.", "Energies are from the valence-band top, and states are counted down to −12 eV, or −17 for Rb 4p and K 3p. A shell may have gaps between its marks, so its centre is a mean and needn't be a level. Weight in a distant band can pull a mark far out, and the centre too.", "The shares of the highest filled and the lowest empty state are means over any states that are degenerate with them. Those within 0.3 eV can differ, since a flatter band nearby can outweigh that state.", "These states are calculated without spin–orbit coupling, which would split Rb 4p and Se 4p.", "The remaining notes are on the crystal's structure and ground state.", "The gap in r²SCAN is typically 20 to 30% too narrow, by our tests."], "caution": "Some of these results are doubtful; see the notes after them.", "values": {"filled_shells": {"Rb 4p": {"electrons_per_atom": 5.9, "centre_eV": -8.23, "lower_mark_eV": -9.0, "upper_mark_eV": -7.0}, "K 3p": {"electrons_per_atom": 6.0, "centre_eV": -11.31, "lower_mark_eV": -11.6, "upper_mark_eV": -10.9}, "Se 4p": {"electrons_per_atom": 1.4, "centre_eV": -4.67, "lower_mark_eV": -4.9, "upper_mark_eV": -3.9}, "O 2p": {"electrons_per_atom": 5.0, "centre_eV": -1.64, "lower_mark_eV": -5.2, "upper_mark_eV": -0.1}}, "shares_within_0.3_eV_of_the_valence_band_top_percent": {"O 2p": 99, "the rest": 1}, "shares_within_0.3_eV_of_the_conduction_band_bottom_percent": {"O 2p": 18, "the rest": 82}, "shares_of_the_highest_filled_state_percent": {"O 2p": 99, "the rest": 1}, "shares_of_the_lowest_empty_state_percent": {"O 2p": 16, "the rest": 84}}, "structure": {"cell": {"a": 6.026, "c": 8.307}, "sites": [["Rb", "1a", 0, 0, 0], ["K", "1b", 0, 0, 0.5], ["K", "2d", "1/3", "2/3", 0.2023], ["Se", "2d", "1/3", "2/3", 0.6982], ["O", "2d", "1/3", "2/3", 0.502], ["O", "6i", 0.1852, 0.8148, 0.7686]], "relaxed_in": "r²SCAN", "starting_structure": "a calculated one, made by putting other elements into a structure from the Materials Project or the Crystallography Open Database and relaxing it with the learned potential PET-OMat"}, "ground_state": {"method": "r²SCAN", "program": "our DFT code", "energy_above_hull_meV_per_atom": 40, "magnetic_order": "none"}, "notes_on_the_results": {"notes": ["The highest energy at which Rb 4p holds most of the states is −7.37 eV, and the next band begins 2.35 eV above that. The highest energy at which K 3p holds most of the states is −10.82 eV, and the next band begins 1.35 eV above that.", "The rest of the states lies in shells that aren't named, such as most elements' outer s, or in no orbital, as between the atoms. At the conduction-band bottom it is so large that the named shells are a poor description. Most metals' empty p shells aren't projected on, so their neighbours' counts and shares take in part of that weight."]}, "run_times": {"this_property": ["Our DFT code, r²SCAN single point with density of states (14 atoms, 75 k-points, 847-point k-mesh for the density of states): 14 s on 16 vCPUs (Intel Xeon)."]}}